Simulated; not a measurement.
{"formula": "Cr2SnTeO8", "space_group": "Cmmm", "property": "magnetic ordering temperature, exchange couplings and magnons", "method": {"name": "r²SCAN+U (U = 1 eV on Cr) fit to collinear orders' energies, with a classical Monte Carlo", "program": "Our DFT code and UppASD 6.0.2", "known_error": "On oxides and fluorides with a U it was mostly too low, and came within a quarter of the measured ordering temperature for 7 of 9 in our first test but only 1 of 11 in a second, where it gave 0.1 to 2 times the measured one, and it was far too high for a ferromagnetic iodide."}, "notes": ["These values belong to the calculated collinear order, which may well not be the real one, and another order would have others.", "The couplings are from the energies of collinear orders, with the relaxed crystal held. 16 runs were made, in cells of up to 24 atoms. The k-meshes have 32 to 72 points.", "The model leaves out anisotropy, which can hold a collinear order against a small gain.", "The Curie–Weiss temperature is much rougher than an ordering temperature, and can have the wrong sign where couplings compete.", "A coupling's neighbours are the number of such pairs that an atom of its first site has, on average.", "With the same couplings, quantum spins S would have mean-field and Curie–Weiss temperatures (S + 1)/S times as large as these classical ones.", "With a U the couplings and magnons may still be too strong. Classical spins order too low, which can hide that in the temperature.", "The values leave out spin–orbit coupling.", "The remaining notes are on the crystal's structure and ground state.", "In our tests on oxides, the gap in r²SCAN with a U missed measured ones by 0.5 eV on average, and was about as often too wide as too narrow.", "r²SCAN+U can choose the wrong magnetic order, or give one to a crystal that really has none."], "caution": "Some of these results are doubtful; see the notes after them.", "values": {"neel_temperature_K": null, "mean_field_temperature_K": null, "curie_weiss_temperature_K": -27, "model_keeps_the_order": false, "magnon_bandwidth_meV": null, "mean_spins_with_what_they_induce_μB": {"Cr": 3.0}, "chief_couplings": [{"pair": "Cr–Cr", "distance_Å": 3.09, "neighbours": 1, "spins": "parallel", "J_meV": 0.5}, {"pair": "Cr–Cr", "distance_Å": 3.11, "neighbours": 1, "spins": "opposed", "J_meV": -4.66}, {"pair": "Cr–Cr", "distance_Å": 4.59, "neighbours": 4, "spins": "half opposed", "J_meV": 0.27}, {"pair": "Cr–Cr", "distance_Å": 5.54, "neighbours": 8, "spins": "half opposed", "J_meV": -0.24}, {"pair": "Cr–Cr", "distance_Å": 6.2, "neighbours": 2, "spins": "opposed", "J_meV": -0.48}, {"pair": "Cr–Cr", "distance_Å": 6.41, "neighbours": 2, "spins": "opposed", "J_meV": -0.5}]}, "structure": {"cell": {"a": 6.409, "b": 6.563, "c": 6.199}, "sites": [["Cr", "4k", 0, 0, 0.2492], ["Sn", "2b", 0.5, 0, 0], ["Te", "2c", 0.5, 0, 0.5], ["O", "4g", 0.1885, 0, 0], ["O", "4h", 0.2008, 0, 0.5], ["O", "8n", 0, 0.3051, 0.2651]], "relaxed_in": "r²SCAN+U (U = 1 eV on Cr)", "starting_structure": "a calculated one from the Alexandria database"}, "ground_state": {"method": "r²SCAN+U", "program": "our DFT code", "energy_above_hull_meV_per_atom": 44, "magnetic_order": "antiferromagnetic"}, "repeats": [{"of": "a fit to the energies of spin orders", "report": ["Where the record gives no value, any figure that this repeat has for it isn't a value either.", "Exchange couplings from the energies of collinear orders, by VASP with r²SCAN+U, with the relaxed crystal held. 19 runs were made, in cells of up to 24 atoms. The k-meshes have 16 to 32 points.", "They are fitted to E = −Σ J e·e over pairs of unit vectors, so a positive J favours parallel spins. There are 7 couplings, out to 6.4 Å, which take in those of longer bonds. The fit misses the energies by 0.13 meV per spin, over a range of 8.2. So large a misfit could hide weak couplings that matter, so the results are rough. The spins are Cr 3.0 μB, by the orders' net moments.", "The chief couplings in meV, each with the first atom's number of such neighbours and how their spins lie: Cr–Cr −0.27 (1 at 3.09 Å, parallel), −5.35 (1 at 3.11 Å, opposed), +0.24 (4 at 4.59 Å, half opposed), −0.27 (8 at 5.54 Å, half opposed), −0.52 (2 at 6.20 Å, opposed), −0.57 (2 at 6.41 Å, opposed).", "All of one atom's couplings add up to: Cr +7.27 meV. In such a sum each counts as positive where it favours this order. In the model, parallel spins lie 8.1 meV per spin above this order, with the structure held. A ground state's lead needn't agree, since there parallel spins relax a structure of their own.", "Cooled in UppASD, the model ends in a spiral or canted state, 0.04 meV per spin below this order. That gain is 1.2% of the cooled state's energy. In that state the Cr–Cr pairs at 5.54 Å that are opposed in this order have a mean cosine of 0.00, and the Cr–Cr pairs at 5.54 Å that are parallel in this order have a mean cosine of 0.00. The gain is under twice what the fit misses its own energies by, so it doesn't show which state is really lower.", "In a classical Monte Carlo (UppASD) the cooled state orders at 6.8 K, against 28 K in mean field. Since that state isn't the ground state's order, neither figure counts as a value. The Curie–Weiss temperature is −35 K."], "run_times": {"this_calculation": ["UppASD, classical Heisenberg Monte Carlo temperature scan with the model's ground state (4 spins and 36 couplings per cell, supercells of some thousands of spins): 31 s on 16 vCPUs (Intel Xeon)."]}}], "notes_on_the_results": {"notes": ["They are fitted to E = −Σ J e·e over pairs of unit vectors, so a positive J favours parallel spins. There are 7 couplings, out to 6.4 Å, which take in those of longer bonds. The fit misses the energies by 0.03 meV per spin, where those energies span 7.1 meV per spin.", "All of one atom's couplings add up to: Cr +7.13 meV. In such a sum each counts as positive where it favours this order. In the model, parallel spins lie 7.1 meV per spin above this order, with the structure held.", "Cooled in UppASD, the model ends in a spiral or canted state, 0.07 meV per spin below this order. That gain is 2.0% of the cooled state's energy. In that state the Cr–Cr pairs at 5.54 Å that are opposed in this order have a mean cosine of −0.04, and the Cr–Cr pairs at 5.54 Å that are parallel in this order have a mean cosine of +0.04.", "In a classical Monte Carlo (UppASD) the cooled state orders at 9.5 K, against 28 K in mean field. Since that state isn't the collinear order that was calculated, neither of its temperatures is given as a value."]}, "run_times": {"this_property": ["Our DFT code, r²SCAN+U single point, 16 runs (spin-polarised): from 7 s (12 atoms, 72 k-points) to 16 s (24 atoms, 36 k-points) on 4 vCPUs (AMD EPYC), summing to 3.2 min.", "UppASD, classical Heisenberg Monte Carlo temperature scan with the model's ground state (4 spins and 36 couplings per cell, supercells of some thousands of spins): 26 s on 16 vCPUs (Intel Xeon).", "Together these used 20 vCPU-minutes."]}}